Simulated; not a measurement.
{"formula": "SrCoTeO6", "space_group": "C2", "property": "magnetic ordering temperature, exchange couplings and magnons", "method": {"name": "r²SCAN+U (U = 2.3 eV on Co) fit to collinear orders' energies, with a classical Monte Carlo", "program": "The DFT code and UppASD 6.0.2", "known_error": "On oxides and fluorides with a U it was mostly too low, and came within a quarter of the measured ordering temperature for 7 of 9 in our first test but only 1 of 11 in a second, where it gave 0.1 to 2 times the measured one, and it was far too high for a ferromagnetic iodide."}, "notes": ["These values belong to the calculated collinear order, which may well not be the real one, and another order would have others.", "The couplings are from the energies of collinear orders, with the relaxed crystal held. 16 runs were made, in cells of up to 36 atoms. The k-meshes have 18 to 36 points.", "The magnons are from linear spin-wave theory without anisotropy.", "The Curie–Weiss temperature is much rougher than an ordering temperature, and can have the wrong sign where couplings compete.", "A coupling's neighbours are the number of such pairs that an atom of its first site has, on average.", "With the same couplings, quantum spins S would have mean-field and Curie–Weiss temperatures (S + 1)/S times as large as these classical ones.", "With a U the couplings and magnons may still be too strong. Classical spins order too low, which can hide that in the temperature.", "The values leave out spin–orbit coupling.", "The remaining notes are on the crystal's structure and ground state.", "The crystal's structure is within 0.1 Å of space group P312.", "In our tests on oxides, the gap in r²SCAN with a U missed measured ones by 0.5 eV on average, and was about as often too wide as too narrow.", "r²SCAN+U can choose the wrong magnetic order, or give one to a crystal that really has none.", "With a U, an order of the d orbitals can distort a crystal far more than it really does."], "caution": "The crystal's structure or ground state is in some doubt; see the notes after the results.", "values": {"neel_temperature_K": 2.7, "mean_field_temperature_K": 4.0, "curie_weiss_temperature_K": 1.1, "model_keeps_the_order": true, "magnon_bandwidth_meV": 3.4, "fastest_magnon_speed_km_per_s": 0.86, "slowest_magnon_speed_km_per_s": 0.37, "mean_spins_with_what_they_induce_μB": {"Co": 1.0}, "chief_couplings": [{"pair": "Co–Co", "distance_Å": 5.02, "neighbours": 4, "spins": "opposed", "J_meV": -0.06}, {"pair": "Co–Co", "distance_Å": 5.06, "neighbours": 2, "spins": "parallel", "J_meV": 0.32}, {"pair": "Co–Co", "distance_Å": 5.44, "neighbours": 2, "spins": "opposed", "J_meV": -0.01}, {"pair": "Co–Co", "distance_Å": 7.39, "neighbours": 2, "spins": "opposed", "J_meV": -0.05}, {"pair": "Co–Co", "distance_Å": 7.42, "neighbours": 4, "spins": "parallel", "J_meV": 0.0}]}, "structure": {"cell": {"a": 5.056, "b": 8.673, "c": 5.443, "beta": 90.57}, "sites": [["Sr", "2a", 0, 0, 0], ["Co", "2b", 0, 0.6701, 0.5], ["Te", "2b", 0, 0.3322, 0.5], ["O", "4c", 0.1192, 0.5028, 0.6969], ["O", "4c", 0.1841, 0.8059, 0.697], ["O", "4c", 0.1941, 0.1877, 0.6987]], "relaxed_in": "r²SCAN+U (U = 2.3 eV on Co)", "starting_structure": "a calculated one from the Alexandria database"}, "ground_state": {"method": "r²SCAN+U", "program": "dft", "energy_above_hull_meV_per_atom": 2, "magnetic_order": "antiferromagnetic", "kind_of_order_is_decided_in_this_method": false}, "notes_on_the_results": {"notes": ["They are fitted to E = −Σ J e·e over pairs of unit vectors, so a positive J favours parallel spins. There are 7 couplings, out to 8.7 Å, which take in those of longer bonds. Of the couplings, 2 are too small to tell from none, and taken as none. The fit has no separate term for one bond within that reach. The fit misses the energies by 0.00 meV per spin, where those energies span 0.88 meV per spin.", "All of one atom's couplings add up to: Co +1.05 meV. In such a sum each counts as positive where it favours this order. In the model, parallel spins lie 0.38 meV per spin above this order, with the structure held.", "In the model this order is stable against every small turn, so no spiral, canting or other order lies lower.", "The remaining notes are on the crystal's structure and ground state.", "The crystal's relaxation began in space group P312 with 9 atoms in the primitive cell, and didn't keep that symmetry.", "The magnetic order is undecided, since the lowest states are too close to rank with confidence.", "The gap depends on the order: in r²SCAN+U and on the same k-points, another state, with a net moment of 1.0 μB per formula unit, has a gap that is 0.08 eV narrower."]}, "run_times": {"this_property": ["r²SCAN+U single point, 2 runs (18 atoms, 36 k-points, spin-polarised): 20 to 32 s each on 4 vCPUs (AMD EPYC).", "r²SCAN+U single point, 14 runs (36 atoms, spin-polarised): from 18 s (24 k-points) to 46 s (3×3×3 k-mesh) on 16 vCPUs (AMD EPYC), summing to 6.2 min.", "UppASD, classical Heisenberg Monte Carlo temperature scan with the model's ground state and spin waves (2 spins and 14 couplings per cell, supercells of some thousands of spins): 26 s on 16 vCPUs (AMD EPYC).", "Together these used 1.8 vCPU-hours."]}}